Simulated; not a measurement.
{"series": "The resistivity of foreign atoms on the Al site 2b of Al3Ta", "what_changes": "the foreign element", "about": "These values are gathered from the members' own records, and the series may have further members that aren't given here. A pair of members is compared in the methods that have both. The methods disagree on it if two put it in opposite orders, each by more than any stated margin, and it's otherwise too close to tell if one is within that margin. Signs are counted likewise. A percentage is null where the mean size is within the margin. Agreement between methods doesn't show that they're right.", "quantities": [{"quantity": "the added resistivity in the dilute limit, in µΩ·cm per at.%, as a mean over directions", "methods_and_checks": ["The cold residual resistivity of a lone relaxed defect, by plane-wave PAW DFT, with no spin–orbit coupling. This method passed its lab check on elemental metals. The main method differed from the measured residual resistivities of 67 solutes and vacancies, in 12 elemental metals, by 30% on average, where our limit for passing is 35%. The 6 vacancies were off by a factor of 1.6 on average (5 too high), and the 12 solutes in cobalt by a factor of 1.6 on average (11 too low). The worst was a magnetic solute, too low by a factor of 4.9 in r²SCAN, but within a quarter in three other functionals. The main method differed from 6 less certain values, among them Ru's only two, by a factor of 2.3 on average. We found no measurement for Rh, Ir or a compound."], "members": [{"member": "C bound to a vacancy on the Al site 2b", "note": "Defects add very much in this crystal, as they do in semimetals. The value is only the slope at vanishing concentration, with the pure, cold crystal's Fermi level. A whole at.% would shift and blur the bands, and may add far less, as it may at room temperature. Spin–orbit coupling, which these values lack, raises the small cell's by 99%.", "r²SCAN": 37.5, "PBEsol": 34.1, "RPBE": 33.0, "LAK": 35.3}, {"member": "N bound to a vacancy on the Al site 2b", "note": "Defects add very much in this crystal, as they do in semimetals. The value is only the slope at vanishing concentration, with the pure, cold crystal's Fermi level. A whole at.% would shift and blur the bands, and may add far less, as it may at room temperature. The small cell's value is 15% lower, so the large one's may not have converged. Spin–orbit coupling, which these values lack, raises the small cell's by 129%.", "r²SCAN": 54.3, "PBEsol": 57.4, "RPBE": 64.8, "LAK": 60.2}, {"member": "O bound to a vacancy on the Al site 2b", "note": "Defects add very much in this crystal, as they do in semimetals. The value is only the slope at vanishing concentration, with the pure, cold crystal's Fermi level. A whole at.% would shift and blur the bands, and may add far less, as it may at room temperature. Spin–orbit coupling, which these values lack, raises the small cell's by 39%. In r²SCAN it lies 0.3 eV above two separate defects, O bound to a vacancy on the Ta site and Ta on the Al site 2b, so it's probably only metastable against parting into those.", "r²SCAN": 281.0, "PBEsol": 224.0, "RPBE": 173.0, "LAK": 187.0}, {"member": "Cl", "note": "Defects add very much in this crystal, as they do in semimetals. The value is only the slope at vanishing concentration, with the pure, cold crystal's Fermi level. A whole at.% would shift and blur the bands, and may add far less, as it may at room temperature. Spin–orbit coupling, which these values lack, raises the small cell's by 73%.", "r²SCAN": 212.0, "PBEsol": 184.0, "RPBE": 147.0, "LAK": 145.0}], "agreement": {"margin": 0.1, "all methods": {"on_each_member's_sign": {"agree": 4, "disagree": 0}, "on_each_pair's_order": {"agree": 6, "disagree": 0}}, "PBEsol against r²SCAN": {"on_each_member's_sign": {"agree": 4, "disagree": 0}, "on_each_pair's_order": {"agree": 6, "disagree": 0}, "mean_difference": -21.3, "mean_absolute_difference_as_percent_of_the_mean_size": 15.6, "mean_absolute_difference_in_changes_between_members_as_percent_of_their_mean_size": 23.1}, "RPBE against r²SCAN": {"on_each_member's_sign": {"agree": 4, "disagree": 0}, "on_each_pair's_order": {"agree": 6, "disagree": 0}, "mean_difference": -41.8, "mean_absolute_difference_as_percent_of_the_mean_size": 32.1, "mean_absolute_difference_in_changes_between_members_as_percent_of_their_mean_size": 46.8}, "LAK against r²SCAN": {"on_each_member's_sign": {"agree": 4, "disagree": 0}, "on_each_pair's_order": {"agree": 6, "disagree": 0}, "mean_difference": -39.3, "mean_absolute_difference_as_percent_of_the_mean_size": 28.9, "mean_absolute_difference_in_changes_between_members_as_percent_of_their_mean_size": 41.0}}}]}